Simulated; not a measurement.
{"formula": "Hf3Pd4Zn4", "space_group": "Immm", "property": "plasma frequency and Fermi velocity", "method": {"name": "r²SCAN", "program": "The DFT code and BoltzTraP2 26.3.1", "known_error": "In our tests on 28 metals, its plasma frequencies missed the measured ones by 13% in the median and were mostly too high, most of all in the magnets Fe and FeSn, at 1.7 and 2.6 times the measured."}, "notes": ["BoltzTraP2 interpolated the bands from 1587 irreducible k-points. The sums over the Fermi surface are at 300 K, without spin–orbit coupling. The plasma frequency is Drude's, unscreened. All electrons are taken to have one mean free path λ, which isn't calculated. Correlations that make electrons heavier are left out."], "values": {"plasma_frequency_eV": 4.16, "rms_fermi_velocity_1e5_m_per_s": 4.18, "resistivity_times_mean_free_path_1e-16_ohm_m2": 13.5, "lowest_plasma_frequency_eV": 2.5, "highest_plasma_frequency_eV": 4.8, "resistivity_times_mean_free_path_along_best_axis_1e-16_ohm_m2": 10.2, "resistivity_times_mean_free_path_along_worst_axis_1e-16_ohm_m2": 33.1}, "structure": {"cell": {"a": 2.892, "b": 4.363, "c": 28.153}, "sites": [["Hf", "2a", 0, 0, 0], ["Hf", "4j", 0.5, 0, 0.36], ["Pd", "4i", 0, 0, 0.4515], ["Pd", "4j", 0.5, 0, 0.1839], ["Zn", "4i", 0, 0, 0.2636], ["Zn", "4j", 0.5, 0, 0.0929]], "relaxed_in": "r²SCAN", "starting_structure": "a calculated one from the Alexandria database"}, "ground_state": {"method": "r²SCAN", "program": "dft", "energy_above_hull_meV_per_atom": 94, "magnetic_order": "none"}, "notes_on_the_results": {"notes": ["The plasma frequency is 4.80 eV along a, 4.75 along b and 2.50 along c, with a root mean square of 4.16. On their own k-mesh, these sums have 0.61 states per eV and atom at the Fermi level.", "The resistivity times λ is 10.2 × 10⁻¹⁶ Ω m² along a, 10.7 along b and 33.1 along c, with a harmonic mean of 13.5."]}, "run_times": {"this_property": ["r²SCAN single point with band energies, 8 runs (11 atoms, 240 k-points): from 12 s (bands at 107 k-points) to 47 s (bands at 794 k-points) on 16 vCPUs (Intel Xeon), summing to 4.5 min.", "BoltzTraP2, band interpolation and Boltzmann transport, 4 runs (11 atoms): from 6 s (10 bands, 107 irreducible k-points) to 23 s (11 bands, 1,587 irreducible k-points) on 4 vCPUs (AMD EPYC), summing to 44 s.", "Together these used 75 vCPU-minutes."]}}